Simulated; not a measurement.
{"formula": "Sc2Mo4Ga3C3", "space_group": "C2/c", "property": "orbital make-up of the electronic states", "method": {"name": "r²SCAN, with Löwdin's projections of the states", "program": "our DFT code", "known_error": "In our tests on 61 crystals, our DFT code and VASP agreed within 0.05 eV on a centre and 1 point on a share nine times in ten, but another choice of orbitals often changes a share by 10 to 60% of itself, and typically moves a centre by 0.1 eV, or by 0.3 for an early metal's d and 0.7 for a metal's p."}, "notes": ["Our DFT code projects the states on free atoms' orbitals, made orthogonal by Löwdin's method, and our own script averages over energy, so counts and shares are approximate.", "A shell's centre is the mean energy of the middle 80% of its filled states, over all its element's atoms, and its marks are the means around their 10% and 90% points. Its count includes its share of the bonds, so a formally empty shell has one too.", "Energies are from the Fermi level, and states are counted down to −17 eV. A shell may have gaps between its marks, so its centre is a mean and needn't be a level. Weight in a distant band can pull a mark far out, and the centre too.", "Densities of states are of both spins, and are converged to about 5%, except beside narrow peaks and in dips. Those at the Fermi level are averaged over about 0.1 eV, so beside a steep edge they take in its tail.", "The rest of the states lies in shells that aren't named, such as most elements' outer s, or in no orbital, as between the atoms. Most metals' empty p shells aren't projected on, so their neighbours' counts and shares take in part of that weight.", "The d shell of Sc is wide enough to take in part of the neighbours' states, so its weight in the filled states and at the Fermi level can be too high."], "values": {"filled_shells": {"Sc 3d": {"electrons_per_atom": 1.8, "centre_eV": -2.54, "lower_mark_eV": null, "upper_mark_eV": -0.3}, "Mo 4d": {"electrons_per_atom": 5.1, "centre_eV": -3.39, "lower_mark_eV": null, "upper_mark_eV": -0.6}, "Ga 4s": {"electrons_per_atom": 1.0, "centre_eV": -7.02, "lower_mark_eV": -9.6, "upper_mark_eV": -3.3}, "Ga 4p": {"electrons_per_atom": 2.3, "centre_eV": -3.43, "lower_mark_eV": null, "upper_mark_eV": -1.1}, "C 2p": {"electrons_per_atom": 3.1, "centre_eV": -4.76, "lower_mark_eV": -6.1, "upper_mark_eV": -2.6}}, "states_at_the_fermi_level_per_eV_per_atom": 0.46, "mean_states_per_eV_per_atom_in_ranges_from_the_fermi_level": {"−1.5 to 0 eV": 0.44, "−0.3 to 0 eV": 0.5, "0 to 0.3 eV": 0.51, "0 to 1.5 eV": 0.48}, "shares_at_the_fermi_level_percent": {"Mo 4d": 64, "Sc 3d": 16, "Ga 4p": 10, "C 2p": 5, "Ga 4s": 1, "the rest": 4}, "states_at_the_fermi_level_per_eV_per_atom_of_its_element": {"Sc 3d": 0.43, "Mo 4d": 0.88, "Ga 4s": 0.026, "Ga 4p": 0.19, "C 2p": 0.089}}, "structure": {"cell": {"a": 9.338, "b": 5.416, "c": 13.716, "beta": 103.9}, "sites": [["Sc", "8f", 0.0416, 0.081, 0.8904], ["Mo", "8f", 0.1113, 0.4075, 0.0796], ["Mo", "8f", 0.2266, 0.4217, 0.4206], ["Ga", "4e", 0, 0.4594, 0.25], ["Ga", "8f", 0.2289, 0.1421, 0.2515], ["C", "4c", 0.25, 0.25, 0], ["C", "8f", 0.0837, 0.2508, 0.4998]], "relaxed_in": "r²SCAN", "starting_structure": "a calculated one from the Open Quantum Materials Database"}, "ground_state": {"method": "r²SCAN", "program": "our DFT code", "energy_above_hull_meV_per_atom": 0, "magnetic_order": "none"}, "notes_on_the_results": {"notes": ["Part of Sc 3d lies far down, among the s bands, which pull its lower mark down to −7.6 eV, so that isn't given as a value.", "Part of Mo 4d lies far down, among the s bands, which pull its lower mark down to −7.6 eV, so that isn't given as a value.", "Part of Ga 4p lies far down, among the s bands, which pull its lower mark down to −7.9 eV, so that isn't given as a value.", "Within 1.5 eV of the Fermi level the density of states, per eV and atom and averaged over about 0.1 eV, is highest (0.58) at −0.30 eV. Within 1.5 eV of the Fermi level it is lowest (0.25) at −0.90 eV."]}, "run_times": {"this_property": ["Our DFT code, r²SCAN single point with density of states (24 atoms, 8×8×8 k-mesh, 15×15×15 k-mesh for the density of states): 8.1 min on 16 vCPUs (Intel Xeon)."]}}